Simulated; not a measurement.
{"formula": "CsK2BAs2", "space_group": "C2/c", "property": "relaxed structure and formation energy", "method": {"name": "r²SCAN+rVV10", "program": "dft"}, "notes": ["A learned potential took the relaxation's first steps, and DFT finished it. No distortion of lower symmetry was looked for, except any that an order of spins or orbitals brings, so the crystal may be unstable against one.", "The hull is built from a list of measured and predicted phases of these elements, in the same method. Most of those were relaxed by a learned potential and then loosely by DFT, which in a few left the potential's cell as it was.", "Our list of phases has no other structure of this formula, so none was compared.", "The gap in r²SCAN+rVV10 is typically 20 to 30% too narrow, by our tests."], "values": {"formation_energy_eV_per_atom": -0.504, "energy_above_hull_meV_per_atom": 10, "cohesive_energy_eV_per_atom": 3.01, "band_gap_eV": 1.8, "gap_is_direct": false, "least_direct_gap_eV": 2.23, "density_g_per_cm3": 3.09, "volume_Å3_per_atom": 33.29, "magnetic_order": "none", "dimensions_of_bonding": 3, "is_polar": false, "nearest_neighbours_Å": {"B–As": 1.87, "K–B": 3.14, "Cs–B": 3.44}, "neighbours": {"Cs": "1 B at 3.44 Å, 6 As (4 at 3.65 and 2 at 3.93 Å) and 6 K (2 at 3.68, 2 at 4.26 and 2 at 4.42 Å)", "K": "2 B at 3.14 and 3.59 Å, 5 As at 3.45 to 3.82 Å, 3 Cs (1 at 3.68, 1 at 4.26 and 1 at 4.42 Å) and 1 K at 3.72 Å [1 more As at 4.49 Å]", "B": "2 As at 1.87 Å (179° apart), 4 K (2 at 3.14 and 2 at 3.59 Å) and 1 Cs at 3.44 Å", "As": "1 B at 1.87 Å, 5 K at 3.45 to 3.82 Å and 3 Cs (2 at 3.65 and 1 at 3.93 Å)"}, "lowest_mixture_of_other_formulas": [{"formula": "K3BAs2", "space_group": "C2/c", "share_of_atoms": 0.667, "formation_energy_eV_per_atom": -0.495, "structure_is_from": "the Materials Project"}, {"formula": "Cs3BAs2", "space_group": "C2/c", "share_of_atoms": 0.333, "formation_energy_eV_per_atom": -0.554, "structure_is_from": "the Materials Project"}], "energy_above_that_mixture_meV_per_atom": 10}, "structure": {"cell": {"a": 10.238, "b": 8.921, "c": 9.317, "beta": 110.17}, "sites": [["Cs", "4e", 0, 0.156, 0.25], ["K", "8f", 0.2022, 0.4522, 0.9834], ["B", "4e", 0, 0.7708, 0.25], ["As", "8f", 0.1376, 0.2312, 0.6605]], "relaxed_in": "r²SCAN+rVV10", "before_relaxation": {"source": "a calculated one, made by putting other elements into a structure from the Materials Project or the Crystallography Open Database and relaxing it with the learned potential PET-OMat", "space_group": "C2/c", "cell": {"a": 10.579, "b": 9.237, "c": 9.183, "beta": 108.33}, "sites": [["Cs", "4e", 0, 0.1425, 0.25], ["K", "8f", 0.1903, 0.4542, 0.9795], ["B", "4e", 0, 0.7717, 0.25], ["As", "8f", 0.1445, 0.2301, 0.6698]]}}, "notes_on_the_results": {"notes": ["The formation energy is relative to bcc Cs, bcc K, α-rhombohedral B and grey As.", "No moments survive from a start with parallel spins.", "The band gap is indirect, from the zone-boundary point k = (1, 0, 0) to Γ. The least direct gap lies at the zone-boundary point k = (1, 0, 0). Here k is in the reciprocal axes of the conventional cell."], "on_the_method": {"known_error": "On compounds with a large volume per atom in our tests, it missed measured formation enthalpies by 0.06 eV per atom and volumes by 1.7% on average. Its competing phases and elements may have used any of our builds. Put on one zero, their energies agreed within 0.13 meV per atom in nine of ten, but about one magnetic run in fifty ended in another state."}}, "run_times": {"relaxation_and_ground_state": ["The learned potential PET-MAD, first guess at the structure, which DFT may not use (12 atoms): 15 s on 4 vCPUs (AMD EPYC).", "r²SCAN+rVV10 single point (12 atoms, 30 k-points, spin-polarised): 50 s on 4 vCPUs (Intel Xeon).", "r²SCAN+rVV10 single point (12 atoms, 128 k-points): 13 s on 16 vCPUs (Intel Xeon).", "r²SCAN+rVV10 relaxation (12 atoms, 30 k-points, 6 steps): 14 s on 16 vCPUs (Intel Xeon).", "r²SCAN+rVV10 single point with band energies, 2 runs (12 atoms, 30 k-points): 6 s (bands at 21 k-points) and 11 s (bands at 78 k-points) on 16 vCPUs (Intel Xeon).", "r²SCAN+rVV10 single point with band energies (12 atoms, 30 k-points, bands at 9 k-points): 14 s on 4 vCPUs (Intel Xeon).", "Together these used 17 vCPU-minutes."]}}